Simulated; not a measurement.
{"material": "amorphous Si₂₂Se₇₈", "family": "infrared chalcogenide glasses", "design": {"base": "Se", "second": "Si", "second_percent": 22, "third": null, "third_percent": 0, "fourth": null, "fourth_percent": 0}, "nominal_atomic_percent": {"Se": 78.0, "Si": 22.0}, "method": "One cell of this glass, which learned potentials quenched from the melt and DFT then relaxed. One cell's values scatter about the glass's. The melts were cooled under a load, which was chosen to bring six trial glasses near their measured densities. So fast a quench leaves more disorder than a real glass has, and the composition may really crystallise or unmix. VASP then calculated the cells in r²SCAN+rVV10 at one k-point, without spin. A cell counts as relaxed if no force is over 0.15 eV/Å. A learned potential proposes how the ions follow a strain or a field, and directions in which it slides are pinned. That can leave one cell's modulus a fifth too high. The moduli are Voigt's averages, an upper bound. Neighbours are counted within 0.4 Å of the sum of their covalent radii but not across four-membered rings, and their means are over the atoms. The mean bond length averages each kind of bond's median. The formation energy is from the elements' crystals and molecules, whose runs had their own cutoff and k-meshes, with no correction. The electrons' responses are plain r²SCAN's. The spectrum is of independent electrons on a finer mesh, with the empty bands raised by HSE06's shift. Tauc's line is fitted where α is 100,000 to 400,000 per cm. The index is at 1550 nm, from that spectrum alone. The index leaves out the defects' absorption, below the Tauc gap or under 0.25 eV in r²SCAN. A nearly gapless cell's index can be a fifth from the others'.", "check_against_measurements": {"summary": "Against measurements on chalcogenide films and glasses, this method's mean error, and its root-mean-square error in a change, were: density 3% low and 4% (32 cases, and 1 with no value); Young's modulus 14% low and 20% (32 cases); index 7% high and 11% (18 cases); dielectric constant κ 4% high and 24% (8 cases, and 2 with no value); Tauc gap 22% low and 29% (27 cases). Over amorphous materials of all sorts, they were 1% high and 2% for 50 bond lengths, and 1% high and 13% for 53 coordination numbers. Between like materials the Tauc gap did no better than predicting no change. There were too few cases to judge dielectric constant κ. No formation energy or thermal conductivity was compared.", "properties": {"density": {"bar": "met", "least_change_taken_as_resolved": "10%"}, "Young's modulus": {"bar": "missed, with an error in a change of 20%, against a bar of 13% and 44% for predicting no change", "least_change_taken_as_resolved": "22%"}, "refractive index": {"bar": "missed, with an error in a change of 11%, against a bar of 3.5% and 22% for predicting no change", "least_change_taken_as_resolved": "13%"}, "mean bond length": {"bar": "missed, with an error in a change of 2.7% among films, against a bar of 2% and 22% for predicting no change", "least_change_taken_as_resolved": "4%"}, "mean coordination number": {"bar": "missed, with an error in a change of 13% (15% among films), against a bar of 10% and 69% for predicting no change", "least_change_taken_as_resolved": "17%"}}, "failed": {"Tauc gap, between like materials": "an error in a change of 29%, against a bar of 9% and 24% for predicting no change"}}, "atoms_in_the_cell": {"Se": 78, "Si": 22}, "density_g_per_cm3": 3.519, "youngs_modulus_gpa": 10.115, "mean_coordination": 2.44, "mean_bond_length_angstrom": 2.309, "formation_energy_ev_per_atom": -0.25, "bulk_modulus_gpa": 8.589, "shear_modulus_gpa": 3.879, "failures": [], "structure_from_the_learned_potential": {"cubic_cell_side_angstrom": 14.513, "positions_angstrom": {"Se": [[7.875, 2.654, 13.312], [1.866, 1.379, 0.5], [6.501, 5.037, 10.988], [9.623, 0.414, 1.656], [7.126, 13.413, 6.843], [13.82, 5.681, 5.652], [5.769, 0.47, 5.727], [7.921, 9.6, 14.252], [0.43, 9.272, 6.817], [7.947, 10.296, 5.188], [13.48, 2.644, 7.601], [10.734, 6.574, 12.371], [11.446, 10.571, 13.156], [12.322, 0.517, 10.154], [2.441, 13.411, 5.679], [10.379, 0.632, 6.688], [12.004, 9.789, 1.622], [11.67, 3.047, 4.18], [8.134, 0.548, 14.393], [13.541, 13.117, 0.523], [2.816, 6.704, 6.466], [13.424, 13.575, 6.811], [9.475, 6.493, 4.569], [8.946, 2.009, 7.977], [14.44, 11.186, 3.679], [8.427, 9.689, 2.939], [9.668, 2.946, 11.789], [8.003, 11.789, 13.572], [5.292, 14.213, 12.918], [14.266, 0.307, 3.491], [12.163, 11.249, 10.974], [12.861, 7.47, 12.735], [13.018, 2.504, 0.664], [10.428, 5.023, 8.885], [3.867, 6.492, 12.563], [7.377, 6.581, 1.306], [3.143, 4.447, 9.242], [11.556, 9.09, 5.268], [8.196, 4.515, 4.895], [4.035, 10.206, 6.996], [8.391, 6.12, 8.183], [10.146, 11.584, 7.763], [7.103, 9.92, 9.138], [8.38, 1.216, 3.506], [2.474, 8.44, 9.857], [5.056, 4.042, 2.844], [6.127, 9.26, 11.181], [1.613, 0.942, 4.714], [4.186, 10.705, 13.664], [9.731, 4.042, 1.425], [2.575, 12.731, 1.853], [0.673, 6.886, 9.898], [5.726, 1.315, 9.481], [6.864, 4.507, 8.701], [10.316, 12.482, 13.746], [0.849, 7.798, 3.378], [12.654, 6.031, 1.962], [14.364, 10.373, 10.895], [10.887, 12.388, 4.151], [3.805, 0.247, 6.979], [3.586, 7.128, 1.459], [3.667, 2.743, 12.212], [11.638, 8.565, 9.37], [11.287, 4.243, 12.794], [5.842, 8.747, 7.616], [0.827, 9.813, 0.198], [4.624, 3.642, 0.542], [1.056, 4.984, 14.159], [14.496, 3.525, 11.2], [5.805, 7.38, 4.367], [1.629, 0.875, 9.624], [7.949, 8.282, 12.256], [4.413, 12.332, 10.104], [11.828, 6.6, 8.014], [12.51, 11.695, 7.912], [1.696, 12.98, 12.68], [1.114, 3.879, 3.184], [8.123, 13.471, 10.386]], "Si": [[0.794, 14.174, 1.578], [5.91, 13.94, 10.761], [0.633, 3.222, 1.05], [4.27, 4.709, 11.204], [10.107, 10.839, 5.622], [0.814, 7.383, 5.6], [7.578, 0.298, 8.597], [14.074, 1.898, 9.677], [2.092, 2.891, 10.571], [11.88, 3.896, 2.074], [2.486, 8.662, 7.582], [14.349, 5.771, 3.423], [5.425, 6.242, 2.442], [13.507, 8.27, 10.641], [3.887, 12.515, 12.301], [13.898, 11.028, 1.457], [12.294, 0.722, 7.879], [7.845, 7.52, 3.329], [3.272, 5.428, 14.506], [2.222, 11.579, 14.413], [9.471, 3.222, 3.532], [12.243, 10.608, 3.728]]}}, "structure_relaxed_by_dft": {"cubic_cell_side_angstrom": 14.733, "positions_angstrom": {"Se": [[8.156, 2.661, 13.459], [1.744, 1.435, 0.405], [6.72, 4.949, 11.261], [9.867, 0.499, 1.681], [7.269, 13.623, 7.032], [14.16, 5.702, 5.717], [5.937, 0.43, 5.859], [7.83, 9.713, 14.385], [0.309, 9.36, 6.942], [8.057, 10.3, 5.19], [13.755, 2.513, 7.632], [10.833, 6.733, 12.575], [11.505, 10.609, 13.352], [12.775, 0.417, 10.28], [2.504, 13.736, 5.698], [10.563, 0.524, 6.964], [12.241, 9.984, 1.619], [11.861, 3.15, 4.206], [8.438, 0.599, 14.572], [13.73, 13.361, 0.555], [2.843, 6.948, 6.684], [13.478, 13.608, 6.829], [9.559, 6.598, 4.605], [9.133, 2.004, 8.167], [14.585, 11.421, 3.749], [8.512, 9.741, 2.92], [9.954, 3.019, 11.949], [8.062, 11.918, 13.736], [5.465, 14.452, 13.141], [14.548, 0.397, 3.558], [12.128, 11.282, 11.139], [12.98, 7.592, 12.876], [13.179, 2.652, 0.666], [10.699, 5.043, 8.969], [4.053, 6.508, 12.845], [7.402, 6.614, 1.305], [3.327, 4.618, 9.481], [11.753, 9.21, 5.29], [8.387, 4.576, 4.99], [3.879, 10.544, 7.237], [8.603, 6.144, 8.431], [10.213, 11.647, 7.795], [6.973, 10.105, 9.4], [8.602, 1.299, 3.51], [2.371, 8.739, 10.055], [5.085, 4.086, 2.888], [6.043, 8.921, 11.262], [1.773, 1.038, 4.632], [4.242, 10.982, 13.956], [9.916, 4.191, 1.463], [2.539, 13.041, 1.884], [0.7, 7.073, 10.243], [5.839, 1.306, 9.641], [7.071, 4.531, 8.921], [10.387, 12.494, 14.054], [0.895, 7.923, 3.492], [12.887, 6.169, 2.057], [14.388, 10.567, 11.055], [10.947, 12.46, 4.175], [3.91, 0.242, 7.054], [3.595, 7.139, 1.498], [3.72, 2.789, 12.396], [11.789, 8.606, 9.443], [11.47, 4.426, 12.989], [5.833, 9.199, 7.639], [0.863, 10.101, 0.244], [4.632, 3.646, 0.603], [1.097, 5.029, 14.276], [0.037, 3.609, 11.188], [5.886, 7.428, 4.39], [1.824, 1.002, 9.715], [7.996, 8.396, 12.406], [4.523, 12.555, 10.364], [12.045, 6.671, 8.071], [12.563, 11.79, 8.029], [1.786, 13.239, 12.883], [1.137, 3.981, 3.121], [8.254, 13.699, 10.563]], "Si": [[0.749, 14.464, 1.593], [6.04, 14.175, 10.965], [0.596, 3.324, 0.996], [4.47, 4.743, 11.454], [10.221, 10.884, 5.646], [0.842, 7.497, 5.723], [7.717, 0.319, 8.776], [14.433, 1.894, 9.726], [2.206, 3.019, 10.702], [12.073, 4.037, 2.115], [2.388, 8.901, 7.77], [14.621, 5.88, 3.476], [5.465, 6.283, 2.471], [13.634, 8.415, 10.785], [3.997, 12.782, 12.555], [14.113, 11.278, 1.507], [12.56, 0.612, 8.013], [7.917, 7.57, 3.324], [3.308, 5.448, 0.006], [2.262, 11.865, 14.656], [9.657, 3.334, 3.563], [12.404, 10.756, 3.754]]}}, "run_times": ["melt and quench on a learned NEP in LAMMPS, and an anneal on PET-MAD-S 1.6, 6 runs (100 atoms): 1,118 to 1,559 s each on 4 vCPUs (AMD EPYC).", "r²SCAN+rVV10 relaxation in VASP, 6 runs (100 atoms): 556 to 1,895 s each on 16 vCPUs (AMD EPYC).", "r²SCAN response to a field in VASP, 4 runs (100 atoms): 991 to 2,544 s each on 16 vCPUs (AMD EPYC, Intel Xeon).", "r²SCAN+rVV10 force constants in VASP, 4 runs (100 atoms): 548 to 1,164 s each on 16 vCPUs (AMD EPYC, Intel Xeon).", "r²SCAN+rVV10 elastic constants in VASP, 6 runs (100 atoms): 873 to 1,424 s each on 16 vCPUs (AMD EPYC).", "HSE06 levels in VASP, 4 runs (100 atoms): 132 to 187 s each on 16 vCPUs (AMD EPYC, Intel Xeon).", "r²SCAN optical spectrum in VASP, 4 runs (100 atoms): 387 to 1,063 s each on 16 vCPUs (AMD EPYC, Intel Xeon)."]}